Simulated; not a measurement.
{"material": "amorphous Si₅₄Ge₂₂Ti₁₆B₈ oxide", "nominal_atomic_percent": {"B": 2.7, "Ge": 7.43, "O": 66.22, "Si": 18.24, "Ti": 5.41}, "how_its_cells_were_made": "The learned potential PET-MAD-S 1.6 cooled 6 melts of about 99 atoms (starting temperature 4100 to 4500 K) at 110 to 120 K/ps, with its pressure corrected to DFT's, to 45% of their starting temperature, and then to 300 K in a few ps. VASP, in r²SCAN+rVV10 without spin, then relaxed each glass's atoms and volume at 0 K. Springs kept the hot anions from pairing. So fast a quench leaves more disorder than a real glass has, and the composition may really crystallise or unmix.", "cell": "Number 2 of 6. One cell's values scatter about the glass's.", "atoms_in_the_cell": {"B": 4, "Ge": 7, "O": 66, "Si": 18, "Ti": 5}, "structure": {"method": "A learned potential's quench, last relaxed in r²SCAN+rVV10 by our DFT code.", "cubic_cell_side_angstrom": 11.408, "positions_angstrom": {"B": [[0.65, 10.3, 3.25], [10.0, 1.99, 1.49], [4.88, 9.58, 4.22], [6.92, 9.46, 0.73]], "Ge": [[7.79, 7.66, 7.11], [11.3, 1.3, 3.12], [7.61, 9.87, 9.45], [2.62, 6.42, 1.5], [3.81, 1.75, 10.24], [5.58, 0.44, 7.97], [7.87, 3.46, 1.48]], "O": [[4.04, 1.34, 5.15], [9.86, 7.71, 1.75], [3.22, 7.3, 7.49], [7.3, 5.03, 9.8], [3.67, 3.77, 4.38], [0.27, 10.83, 9.45], [9.29, 8.33, 6.63], [5.95, 10.42, 4.21], [10.99, 1.97, 9.98], [1.12, 6.96, 2.16], [3.66, 10.09, 4.62], [7.86, 9.63, 11.15], [3.36, 5.81, 9.66], [4.99, 8.26, 3.92], [10.26, 7.58, 4.25], [4.6, 1.67, 8.7], [4.57, 8.07, 9.68], [9.08, 10.62, 8.87], [8.33, 2.97, 5.78], [0.91, 7.82, 6.21], [11.17, 1.48, 4.85], [5.57, 9.37, 0.44], [6.83, 1.15, 7.0], [9.85, 0.77, 2.17], [3.77, 3.41, 10.71], [9.09, 2.52, 0.64], [10.71, 8.5, 8.94], [5.44, 6.0, 8.14], [7.43, 9.29, 1.99], [9.24, 7.03, 10.54], [0.24, 10.16, 4.59], [10.89, 10.32, 7.0], [6.7, 3.65, 7.74], [2.2, 1.1, 9.93], [7.42, 7.05, 3.72], [0.21, 8.05, 11.36], [2.15, 5.12, 0.44], [6.6, 0.42, 1.85], [1.32, 5.46, 7.28], [6.09, 2.82, 4.44], [7.31, 8.35, 8.65], [6.26, 10.94, 9.27], [2.68, 6.11, 5.17], [4.63, 0.96, 0.14], [7.96, 0.94, 4.22], [8.31, 3.35, 3.16], [1.54, 4.0, 9.48], [4.44, 1.87, 2.61], [2.11, 0.04, 6.25], [3.65, 5.78, 2.72], [8.93, 2.16, 8.2], [3.55, 7.65, 0.68], [0.22, 1.45, 7.77], [0.1, 6.14, 9.55], [8.81, 9.77, 3.99], [4.58, 10.86, 6.95], [5.29, 5.83, 4.76], [6.12, 6.92, 0.08], [1.17, 0.13, 2.91], [8.1, 5.12, 1.1], [6.47, 7.92, 6.02], [0.43, 9.41, 2.28], [6.28, 2.91, 1.03], [7.94, 5.94, 7.39], [10.73, 4.02, 8.16], [11.17, 2.63, 1.96]], "Si": [[3.81, 5.39, 4.27], [4.56, 2.45, 4.11], [6.08, 7.24, 4.58], [4.91, 8.0, 11.29], [0.57, 4.96, 8.6], [3.64, 11.3, 5.71], [10.74, 7.42, 10.15], [4.17, 6.83, 8.71], [10.55, 10.03, 8.58], [7.67, 2.51, 4.38], [6.81, 5.16, 8.27], [7.69, 2.51, 7.19], [10.45, 2.49, 8.51], [0.03, 8.01, 1.57], [2.04, 6.71, 6.52], [0.72, 0.95, 9.38], [2.71, 4.59, 10.45], [5.5, 1.51, 1.41]], "Ti": [[7.44, 10.88, 3.28], [7.74, 6.17, 11.11], [8.76, 8.17, 3.16], [10.77, 8.57, 5.56], [0.38, 0.21, 6.01]]}}, "density": {"method": "The volume that VASP's r²SCAN+rVV10 gave after the learned potential's quench.", "known_error": "It was 4% from the measured density (root mean square) in 45 oxide glasses and dense films.", "g_per_cm3": 2.63}, "thermal_conductivity": {"method": "Calculated by the harmonic theory of Allen and Feldman, in r²SCAN+rVV10 without spin, by our plane-wave PAW DFT code. That relaxed the cell's atoms again at its volume, to 0.003 eV/Å, and found its force constants by perturbation theory, at 500 eV and Γ. They were interpolated to 4×4×4 wavevectors, with the long-ranged forces of the Born charges. A mode's diffusivity sums its couplings to the others by the heat flux, and we gave that sum's delta function a Gaussian's standard deviation of 1.4 meV, which is four spacings of the lower half of the modes. The modes have Bose–Einstein statistics, and the structure is frozen at every temperature. Anharmonicity, the long free paths of sound waves, any electrons' heat and a film's interfaces are left out.", "known_error": "It usually reads low, and it failed its check on films. For about 55 bulk oxide glasses at room temperature, it gave a median 0.8 of the measured value, and 0.65 to 1.1 for eight in ten. About a quarter of those were measured as diffusivities, which we multiplied by our own heat capacities. For 19 oxide and nitride films the median was 0.8 too, but that range was 0.5 to 1.6, and it predicted the changes between one laboratory's films no better than assuming none. In–Zn and In–Ga–Zn oxides read 0.45 to 0.75, and no oxide of Hf or Zr could be checked. Other temperatures are nearly unchecked, and the cold values can be much lower still, as Si₃N₄'s was at 100 K.", "at_300_k_w_per_m_k": 0.705, "along_x_y_and_z_at_300_k_w_per_m_k": [0.763, 0.655, 0.698], "by_temperature_w_per_m_k": {"100 K": 0.392, "150 K": 0.52, "200 K": 0.603, "250 K": 0.662, "300 K": 0.705, "400 K": 0.766, "500 K": 0.805, "600 K": 0.83}}, "dielectric_response": {"method": "Perturbation theory in r²SCAN+rVV10 by our DFT code, on a shifted 2×2×2 mesh, with the ions' part from the harmonic modes at Γ. One soft mode can dominate that part in a cell.", "known_error": "These weren't themselves checked against measurements. In 356 oxide cells both constants were a median 2% above those of a method in VASP, whose static constant erred by about 25% against measured oxides. That one was 1.6 to 1.8 times too high for five of nine films with much La or Zr, and only 0.4 to 0.6 of the four highest measured constants, those of Nb₂O₅, SrTa₂O₆, LaLuO₃ and a bismuth borate.", "electronic_dielectric_constant": 2.48, "static_dielectric_constant": 5.06, "mean_born_charges_e": {"B": 2.16, "Ge": 3.29, "O": -1.71, "Si": 3.41, "Ti": 3.95}}, "run_times": ["r²SCAN+rVV10 relaxation, perturbation theory with a field and Allen–Feldman sums in our DFT code (100 atoms): 536 s on 16 vCPUs (AMD EPYC)."]}